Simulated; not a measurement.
{"material": "amorphous SiO₂/largely crystalline HfO₂ with an oxide layer of 75% Sn and 25% Mo", "family": "dipole layers between amorphous silica and largely crystalline hafnia", "design": {"dopant": "Sn", "codopant": "Mo", "share": 25}, "added_cations_1e14_per_cm2": {"Mo": 1.81, "Sn": 5.44}, "method": "Learned potentials made this structure. NEP89 quenched the two films, and PET-MAD relaxed them, and then, with every mass set to 25 u, melted the middle of the stack at 5000 K, held it at 3200 K for 4.5 ps, cooled it to 1400 K in 9 ps and then to 100 K, and relaxed it. r²SCAN at 500 eV (PAW, Γ point, dipole correction) then relaxed it for up to 12 steps, towards 0.12 eV/Å. Atoms tagged 0 stayed where the potentials put them, and those tagged 2 moved as one body. The undoped stacks' and crystalline oxides' values were calculated beforehand in the DFT code, with the same PAW files. A threshold shift is the vacuum step of a blank, which is the same stack with a layer of HfO₂, less this stack's.", "check_against_measurements": "This method missed its check: for six elements, differences between mean shifts were 0.32 V off, where 0.25 was allowed and predicting no change gives 0.44. That supports a large change's direction, and not its size. The other quantities are unchecked. No measured shift was compared for Mo. No measured shift was compared for Sn.", "limits": "There is no silicon channel, gate metal or fixed charge, and the layer was put at the interface by hand. The potentials have no explicit long-range electrostatics. PET-MAD's energies favour large dipoles more than r²SCAN's do, so it probably exaggerates differences between layers. The slab's free faces can set its gap. The melt's height is fixed by an assumed volume for each oxide, which the added thickness mostly repeats.", "note": "This is one small glass. Its step scatters from glass to glass by 0.6 to 1.2 V, depending on the layer, so only the mean of many is a prediction. A state's shares are as the DFT code divides it among the atoms, and another division would give other shares.", "zero_of_the_shifts": "The blank only adds HfO₂ to HfO₂, which should shift nothing, yet its vacuum step lies 0.26 ± 0.05 V from that of the stack with no layer, for an unknown cause. So the zero of these shifts is unsure by about that much, and those from the blank were mostly more negative than the measured ones. This layer's mean shift is negative from the blank and positive from the stack with no layer, so the calculation doesn't show which way it moves a threshold.", "threshold_shift_of_all_cells_V": {"mean": -0.128, "standard_error": 0.074, "cells": 120, "mean_from_the_stack_with_no_layer": 0.146}, "r2SCAN": {"vacuum_step_hafnia_less_silica_eV": -1.408, "slab_gap_eV": 2.637, "highest_filled_state_shares": {"O": 0.96, "Si": 0.0, "Hf": 0.03, "Mo": 0.0, "Sn": 0.01}, "lowest_empty_state_shares": {"O": 0.57, "Si": 0.01, "Hf": 0.01, "Mo": 0.04, "Sn": 0.37}, "threshold_shift_V": 0.64, "largest_force_left_eV_per_angstrom": 0.105, "dopants": {"Mo": {"effective_coordination_number": 3.97, "oxygen_bond_angstrom": 1.778, "share_of_its_oxygens_on_Si": 0.0, "share_of_its_oxygens_on_Hf": 0.38}, "Sn": {"effective_coordination_number": 4.69, "oxygen_bond_angstrom": 2.001, "share_of_its_oxygens_on_Si": 0.14, "share_of_its_oxygens_on_Hf": 0.5}}, "Si_O_Si_bridges": 46, "oxygens_on_one_Si": 4, "O_O_bonds": 0}, "structure_from_the_learned_potentials": {"cell_angstrom": [10.5, 10.5, 30.0], "elements": "O Si Si O O Si Si O O Si O O O O O O Si Si O O O O O Si O O O O O Si O O Si Si Si O O O O O Si O Si O O Si O Si O O O O O O Si Si Si O Si O Si O O O O O Si Si Si O O O O O Hf O O O O O Hf O Hf O Hf O O O O Hf O O O O O Hf O Hf Hf O Hf O O Hf Hf O O O O Hf O O Hf O O Hf Hf O Hf Hf O Hf Hf O O O Hf O O O O Hf O Hf O O Hf Hf O O O O O O Mo O Mo O O O O O Sn O O O O Sn O O O Sn O Sn Sn O O O Sn O", "tags": "10001001011011011111001100001111101001110010110010011001110010110010011122221221212122121122222112222121121211221221121211111121211221122211111111111111111111111111111111", "positions_angstrom": [[0.666, 4.053, 10.366], [0.858, 0.258, 6.648], [0.683, 7.931, 6.3], [0.767, 7.976, 7.93], [6.612, 2.935, 12.466], [5.648, 7.048, 6.554], [1.409, 3.101, 6.713], [4.398, 6.338, 12.44], [6.904, 7.275, 5.502], [2.82, 1.441, 12.044], [0.224, 9.456, 12.138], [8.52, 2.298, 8.175], [4.24, 2.175, 11.853], [5.827, 0.257, 12.053], [2.857, 6.079, 8.02], [2.821, 10.332, 12.125], [2.77, 6.374, 12.336], [5.802, 1.823, 11.645], [8.134, 9.899, 11.547], [1.915, 8.845, 10.226], [10.346, 3.455, 6.455], [1.143, 9.414, 5.766], [0.795, 3.326, 15.127], [9.469, 9.096, 11.173], [4.306, 6.373, 5.899], [8.108, 4.556, 6.954], [7.948, 8.412, 7.587], [8.141, 2.042, 5.702], [8.516, 3.567, 14.517], [7.683, 2.624, 9.533], [9.221, 5.062, 11.701], [2.333, 6.201, 10.777], [5.48, 6.762, 11.333], [8.178, 8.204, 5.966], [6.576, 9.626, 11.193], [1.36, 10.481, 8.171], [1.685, 6.778, 5.772], [2.023, 1.893, 10.701], [6.395, 9.507, 9.579], [2.214, 7.849, 12.729], [8.206, 0.493, 6.256], [6.148, 6.028, 7.703], [9.931, 3.674, 11.328], [6.993, 0.261, 7.351], [2.346, 5.253, 13.419], [1.795, 9.13, 11.837], [1.627, 2.932, 8.3], [8.802, 3.104, 6.779], [9.934, 9.447, 9.666], [5.395, 8.51, 7.284], [6.852, 3.969, 9.205], [8.857, 2.708, 10.628], [4.746, 6.476, 9.9], [9.749, 0.4, 6.77], [2.838, 5.842, 6.426], [1.949, 3.241, 9.818], [8.378, 6.152, 10.888], [6.86, 5.935, 11.435], [6.639, 9.308, 8.019], [1.596, 1.596, 6.08], [0.611, 2.241, 13.893], [2.412, 4.269, 6.14], [5.907, 8.263, 11.697], [6.483, 1.725, 10.149], [9.667, 7.594, 5.777], [8.064, 9.692, 5.261], [3.325, 5.746, 9.555], [0.899, 9.18, 9.021], [7.376, 5.182, 8.271], [8.376, 6.01, 9.261], [10.441, 2.98, 12.653], [3.32, 4.127, 9.774], [4.592, 6.55, 22.928], [4.262, 8.299, 24.739], [3.113, 10.05, 24.313], [7.07, 4.8, 24.692], [8.466, 8.243, 20.579], [9.515, 8.302, 24.736], [7.113, 10.053, 22.733], [3.252, 1.163, 20.614], [0.449, 1.3, 23.206], [0.679, 10.06, 19.188], [5.706, 4.799, 23.214], [3.307, 9.708, 18.959], [3.116, 3.049, 24.31], [1.818, 4.805, 24.689], [2.876, 6.997, 15.881], [7.119, 6.544, 22.731], [5.999, 2.085, 15.19], [9.984, 8.436, 19.208], [4.589, 3.05, 22.92], [4.588, 10.052, 22.928], [9.84, 6.553, 22.923], [1.817, 1.3, 24.679], [9.514, 4.805, 24.739], [2.079, 9.977, 20.619], [3.952, 3.092, 19.296], [8.369, 6.55, 24.316], [5.704, 1.302, 23.217], [9.512, 1.296, 24.734], [8.367, 3.051, 24.321], [8.562, 1.267, 20.954], [1.864, 3.054, 22.726], [2.328, 3.011, 20.685], [4.27, 1.056, 18.786], [7.119, 3.05, 22.734], [8.794, 3.019, 19.133], [9.84, 3.054, 22.93], [5.795, 4.794, 17.675], [9.969, 1.285, 19.433], [9.833, 10.05, 22.918], [7.073, 8.299, 24.684], [10.009, 4.741, 19.349], [1.864, 10.047, 22.725], [1.868, 6.549, 22.726], [7.421, 2.956, 20.681], [7.408, 6.543, 20.674], [4.258, 1.304, 24.738], [7.27, 10.119, 20.541], [3.116, 6.549, 24.314], [5.813, 9.957, 19.173], [4.625, 8.301, 19.57], [2.0, 6.56, 20.607], [5.289, 5.045, 14.745], [0.713, 4.782, 21.047], [8.541, 4.866, 20.832], [0.454, 4.804, 23.211], [7.953, 5.58, 16.057], [1.82, 8.302, 24.683], [10.149, 8.467, 17.127], [3.231, 8.25, 21.023], [8.367, 10.049, 24.315], [7.07, 1.304, 24.693], [10.051, 10.45, 16.074], [6.005, 4.647, 20.9], [4.26, 4.796, 24.733], [0.453, 8.303, 23.208], [5.702, 8.301, 23.214], [10.486, 4.45, 17.303], [6.061, 1.414, 20.985], [2.874, 1.465, 17.474], [0.756, 1.334, 21.074], [5.098, 10.372, 16.6], [6.236, 1.84, 18.031], [6.966, 6.171, 17.418], [10.484, 6.391, 14.827], [6.418, 0.934, 16.504], [0.518, 6.588, 19.16], [0.68, 8.303, 21.042], [5.982, 8.318, 21.151], [1.064, 9.499, 15.2], [0.002, 1.436, 17.295], [9.756, 4.726, 15.491], [8.697, 10.193, 18.983], [2.972, 4.156, 16.69], [9.052, 7.545, 11.284], [2.133, 1.915, 13.427], [4.606, 4.957, 19.388], [3.204, 4.874, 20.909], [7.972, 0.093, 16.138], [6.275, 7.602, 16.837], [3.361, 5.237, 15.144], [8.429, 6.301, 18.658], [1.054, 7.683, 15.834], [6.61, 3.732, 14.241], [5.984, 6.689, 19.252], [10.204, 1.06, 14.448], [1.001, 3.081, 19.141], [1.517, 2.87, 17.114], [3.443, 6.598, 19.047]]}, "structure_after_r2SCAN": {"cell_angstrom": [10.5, 10.5, 30.0], "elements": "O Si Si O O Si Si O O Si O O O O O O Si Si O O O O O Si O O O O O Si O O Si Si Si O O O O O Si O Si O O Si O Si O O O O O O Si Si Si O Si O Si O O O O O Si Si Si O O O O O Hf O O O O O Hf O Hf O Hf O O O O Hf O O O O O Hf O Hf Hf O Hf O O Hf Hf O O O O Hf O O Hf O O Hf Hf O Hf Hf O Hf Hf O O O Hf O O O O Hf O Hf O O Hf Hf O O O O O O Mo O Mo O O O O O Sn O O O O Sn O O O Sn O Sn Sn O O O Sn O", "tags": "10001001011011011111001100001111101001110010110010011001110010110010011122221221212122121122222112222121121211221221121211111121211221122211111111111111111111111111111111", "positions_angstrom": [[0.676, 3.984, 10.435], [0.858, 0.258, 6.648], [0.683, 7.931, 6.3], [0.767, 7.976, 7.93], [6.636, 2.936, 12.452], [5.648, 7.048, 6.554], [1.409, 3.101, 6.713], [4.42, 6.279, 12.438], [6.904, 7.275, 5.502], [2.816, 1.426, 12.069], [0.242, 9.424, 12.149], [8.52, 2.298, 8.175], [4.248, 2.156, 11.922], [5.854, 0.252, 12.054], [2.857, 6.079, 8.02], [2.824, 10.319, 12.156], [2.79, 6.346, 12.346], [5.806, 1.814, 11.651], [8.14, 9.834, 11.579], [1.921, 8.842, 10.226], [10.346, 3.455, 6.455], [1.143, 9.414, 5.766], [0.778, 3.312, 15.193], [9.49, 9.066, 11.182], [4.306, 6.373, 5.899], [8.108, 4.556, 6.954], [7.948, 8.412, 7.587], [8.141, 2.042, 5.702], [8.435, 3.571, 14.72], [7.675, 2.62, 9.532], [9.207, 5.025, 11.704], [2.335, 6.178, 10.788], [5.479, 6.749, 11.326], [8.178, 8.204, 5.966], [6.582, 9.603, 11.201], [1.36, 10.481, 8.171], [1.685, 6.778, 5.772], [2.068, 1.852, 10.692], [6.428, 9.498, 9.585], [2.257, 7.831, 12.726], [8.206, 0.493, 6.256], [6.148, 6.028, 7.703], [9.909, 3.626, 11.368], [6.993, 0.261, 7.351], [2.36, 5.234, 13.439], [1.814, 9.108, 11.842], [1.627, 2.932, 8.3], [8.802, 3.104, 6.779], [9.941, 9.455, 9.679], [5.395, 8.51, 7.284], [6.852, 3.969, 9.205], [8.849, 2.67, 10.632], [4.738, 6.464, 9.898], [9.749, 0.4, 6.77], [2.838, 5.842, 6.426], [1.954, 3.211, 9.825], [8.4, 6.132, 10.878], [6.877, 5.96, 11.411], [6.639, 9.308, 8.019], [1.596, 1.596, 6.08], [0.58, 2.231, 13.954], [2.412, 4.269, 6.14], [5.858, 8.262, 11.692], [6.462, 1.73, 10.144], [9.667, 7.594, 5.777], [8.064, 9.692, 5.261], [3.318, 5.732, 9.556], [0.899, 9.18, 9.021], [7.376, 5.182, 8.271], [8.396, 5.994, 9.251], [10.337, 2.938, 12.73], [3.316, 4.112, 9.774], [4.725, 6.569, 23.086], [4.395, 8.319, 24.896], [3.246, 10.069, 24.471], [7.204, 4.819, 24.85], [8.587, 8.255, 20.731], [9.648, 8.322, 24.894], [7.247, 10.073, 22.891], [3.363, 1.204, 20.722], [0.583, 1.319, 23.364], [0.797, 10.082, 19.351], [5.84, 4.818, 23.372], [3.411, 9.738, 19.099], [3.25, 3.069, 24.468], [1.952, 4.825, 24.847], [2.945, 7.022, 15.918], [7.252, 6.563, 22.889], [5.99, 1.862, 15.071], [10.11, 8.456, 19.376], [4.723, 3.069, 23.078], [4.721, 10.072, 23.086], [9.974, 6.573, 23.081], [1.95, 1.319, 24.837], [9.647, 4.825, 24.897], [2.205, 10.012, 20.771], [4.067, 3.126, 19.434], [8.503, 6.57, 24.474], [5.838, 1.322, 23.375], [9.645, 1.315, 24.892], [8.501, 3.07, 24.479], [8.692, 1.269, 21.114], [1.997, 3.073, 22.884], [2.428, 3.047, 20.823], [4.343, 1.088, 18.869], [7.253, 3.07, 22.892], [8.892, 3.021, 19.297], [9.973, 3.073, 23.088], [5.915, 4.814, 17.827], [10.075, 1.291, 19.585], [9.967, 10.07, 23.076], [7.206, 8.319, 24.842], [10.113, 4.754, 19.49], [1.997, 10.066, 22.883], [2.002, 6.569, 22.884], [7.561, 2.97, 20.864], [7.532, 6.559, 20.836], [4.392, 1.324, 24.896], [7.38, 10.133, 20.683], [3.249, 6.568, 24.472], [5.922, 9.996, 19.31], [4.741, 8.333, 19.708], [2.122, 6.577, 20.756], [5.253, 4.905, 14.833], [0.849, 4.772, 21.184], [8.684, 4.895, 20.99], [0.588, 4.824, 23.369], [8.049, 5.746, 16.172], [1.954, 8.321, 24.841], [10.273, 8.484, 17.29], [3.35, 8.277, 21.16], [8.501, 10.069, 24.473], [7.203, 1.324, 24.851], [10.049, 10.436, 16.178], [6.135, 4.665, 21.063], [4.394, 4.815, 24.891], [0.587, 8.323, 23.366], [5.835, 8.321, 23.372], [10.484, 4.398, 17.424], [6.195, 1.448, 21.12], [2.953, 1.515, 17.564], [0.878, 1.371, 21.224], [5.082, 10.208, 16.631], [6.215, 1.789, 17.927], [7.058, 6.211, 17.571], [10.606, 6.325, 14.968], [6.379, 0.786, 16.471], [0.628, 6.588, 19.314], [0.804, 8.315, 21.19], [6.1, 8.357, 21.294], [1.015, 9.467, 15.218], [0.063, 1.397, 17.408], [9.748, 4.718, 15.62], [8.807, 10.201, 19.134], [2.933, 4.198, 16.757], [9.115, 7.505, 11.267], [2.086, 1.917, 13.427], [4.734, 4.981, 19.548], [3.338, 4.899, 21.069], [7.977, -0.031, 16.214], [6.332, 7.663, 17.088], [3.328, 5.234, 15.187], [8.507, 6.298, 18.813], [1.111, 7.693, 15.936], [6.559, 3.606, 14.274], [6.076, 6.688, 19.438], [10.202, 1.049, 14.562], [1.107, 3.097, 19.252], [1.537, 2.867, 17.21], [3.548, 6.614, 19.194]]}, "run_times": ["melt and quench of 2 cells with the learned potential PET-MAD, 64 runs (170 atoms): 3,435 to 5,877 s each on 4 vCPUs (AMD EPYC, Intel Xeon).", "r²SCAN relaxation, 128 runs (170 atoms): 149 to 1,060 s each on 16 vCPUs (AMD EPYC, Intel Xeon).", "HSE06 single point, 3 runs (170 atoms): 478 to 799 s each on 16 vCPUs (AMD EPYC, Intel Xeon)."]}